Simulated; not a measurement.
{"title": "Selective deposition: binding and first reactions of Hf(NEtMe)₄ [tetrakis(ethylmethylamido)hafnium] on Ru(0001), with a full layer of H in fcc hollows", "notation": "A star marks what is bound to the surface. NEtMe is ethylmethylamido.", "series": [{"series": "Selective deposition: Hf(NEtMe)₄ [tetrakis(ethylmethylamido)hafnium] on each surface", "what_changes": "the surface"}, {"series": "Selective deposition: each precursor on Ru(0001), with a full layer of H in fcc hollows", "what_changes": "the precursor"}], "method": {"slab": "The slab was cut from the bulk crystal, with 4 atomic layers. The lowest 2 are held at the bulk's places. For this record DFT relaxed all but the 32 held atoms of the slab's 80 (Ru₆₄H₁₆), in a periodic cell of 10.79 by 10.79 Å at 120° (1.01 nm²) that is 30 Å high.", "dft": "Plane-wave PAW DFT, with a cutoff of 510 eV (around which the plane waves fade out), a 3×3 mesh of k-points shifted from Γ by 0.5 and 0.5 of a step, Gaussian smearing of 0.2 eV and a dipole correction. Each gas is one molecule in a box, at the same cutoff. Structures were converged on r²SCAN+rVV10's own forces, to 0.03 eV/Å unless a doubt says otherwise, by our optimiser, in which a learned potential only chooses the next point. Each energy is then a single point with a search for lower electronic states, magnetic ones included. The values in optB88-vdW, rev-vdW-DF2 and RPBE are such single points on r²SCAN+rVV10's structures, and not those methods' own minima or saddles. RPBE has no dispersion term, so can put a state that dispersion binds, as it does a large adsorbed molecule, far too high.", "search_for_poses": "Poses of the whole molecule were proposed by the learned potential PET-MAD-S 1.6.0 and another learned potential, from 240 starts and by brief heating. DFT relaxed 7 of the lowest. The bound state is the lowest that stayed whole, of those and of the reactions' own starts, and a lower one may exist.", "search_for_reactions": "The sorts of reaction were chosen by rule, from the molecule's groups and the face's sites. Each was searched with the potential PET-MAD (PET-MAD-S 1.6, learned from r²SCAN without spin), with D3(BJ) added, from many docked starts at a few sites of each kind and from the lowest poses, by climbing from half-made bonds and by driving them. DFT followed the likeliest paths of the likeliest sorts, going by their tops and by how firmly their products are held. A product is its own path's, and a lower one may lie at another site. A saddle has a negative curvature in DFT, and was followed down on both sides. No barrier was searched for between the gas, the bound state and a path's own start. A lower path, or another reaction altogether, may exist.", "warnings": "The optimiser's points go through the program's interface for dynamics, which can warn of a trajectory's energy whenever the search jumps to an unrelated structure. A real change of electronic state at a given structure shows against its single point, and is then listed as a doubt.", "states": "All of these are r²SCAN+rVV10's, unless a key names another method. An atom's number is its place in the cell, and a bonded neighbour is any atom within about 1.3 times the sum of the covalent radii, which at a saddle can be a mere contact. Energies count from the surface before the step, with any arriving gas far away. An imaginary wavenumber is from DFT's curvature along a direction that the optimiser's model gave, so its size is a lower limit. Atoms' moments are Hirshfeld's. Where a molecule has no bound empty level, its LUMO is a state of its box. A d band's centre is taken from 10 eV below the Fermi level to 5 eV above. The dipole is the whole cell's, and is positive where its positive end is on top. Lists of vibrations hold the other atoms still, and so can give a smaller imaginary one. Positions are those of the molecule and the atoms that hold it, with the vacuum along +z."}, "known_errors": ["This method's transition states missed our check against measurements: r²SCAN+rVV10 put 18 of 19, mostly of small molecules on silicon and metals, lower against the gas than experiments do, and was off by 0.38 eV on average (76% of their mean size, or 3.7 decades in a rate at 250 °C), and rev-vdW-DF2 by 0.30 eV (59%). A second check judged r²SCAN+rVV10's mean errors by pass marks that we fixed beforehand. Its measurements are mostly of small molecules, and its desorptions mostly of weakly bound ones, near 200 K. The 55 free-energy barriers to desorption from metals were 22% off, mostly too high, which passes, but is no better than guessing one value for all (rev-vdW-DF2 was 30% off, mostly too low, and misses). Without Au and Ag r²SCAN+rVV10's error is 32%, which would miss. The 31 on bare oxides and graphite were 18% off, which passes (rev-vdW-DF2 was 29% off, and misses). The 20 prefactors of desorption were 1.5 decades off, mostly too high, which only just passes, but is no better than guessing one value for all. The 16 free-energy barriers to a first reaction on metals were 26% off, mostly too low, which misses (rev-vdW-DF2 was 26% off, mostly too low, and misses). The 14 free-energy barriers to a layer's decomposition on metals were 51% off, mostly too high, which misses, and is no better than guessing one value for all (rev-vdW-DF2 was 50% off, and misses). The worst was four times too high, in a perfect layer that left its fragments no free site, and 3 more layers gave no value. The 10 chances that a precursor reacts at a collision were 4.2 decades off, too high in 8, which misses, and is no better than guessing one value for all (rev-vdW-DF2 was 4.0 decades off, too high in 8, and misses). About half of those references are our estimates from the dose that saturates a face, whereas the calculation is for its best site. The 12 chances that H₂ or CH₄ reacts at a collision with a metal were 1.6 decades off, too high in 12, which passes (rev-vdW-DF2 was 1.0 decades off, too high in 10, and passes). The 43 full layers' densities were 27% off, which misses. On metals the outcome was right for 42 of 43 molecules that react on heating, and 18 of 27 that leave whole, which misses. Another 5 of its slowest cases hadn't ended. No rate was checked for a precursor of Mo, Ru or Hf, on a native oxide, or for any precursor on a layer.", "In r²SCAN+rVV10, 39 bound states moved by 0.02 eV on average (1% of the binding), and by 0.2 eV at most. The tops of 34 fastest reactions moved by 0.11 eV (11% of the barrier): four were lower by 0.1 to 0.5 eV, and three were higher, the worst by 0.8 and 1.2 eV. Once a slower reaction's top fell by 0.5 eV, which made it the fastest. Both searches share their potentials and their rules for sites, so they can miss the same path.", "Outside the rates, energies are electronic ones, extrapolated to no smearing, with no zero-point, thermal or entropy terms and no spin–orbit coupling. They hold for this slab and coverage, and the slab's size wasn't varied for this case.", "The face is one ideal slab, without steps, defects or impurities other than any that its description names, and it carries one such molecule in each cell.", "These are calculated steps on ideal slabs, and no forecast of whether or where a film grows, even where the methods agree. A rule that we built on such steps called 22 of 50 published cases of selective deposition rightly (44%), where always saying “no selectivity” gets 25."], "doubts": ["A ligand's leaving with one of the face's H wasn't among the sorts that were searched, and its top might be lower.", "Some of these results are doubtful; see the notes after them."], "binding": {"value": {"quantity": "adsorption energy, which is negative where it binds. With its sign turned it's the barrier to desorption, if none lies in the way of adsorption", "eV": {"r²SCAN+rVV10": -1.25, "optB88-vdW": -1.42, "rev-vdW-DF2": -1.06, "RPBE": 0.9}, "agreement": "The slab's 3 methods with dispersion agree on the sign, and span 0.36 eV, or 29% of r²SCAN+rVV10's value. RPBE, without dispersion, has the opposite sign to r²SCAN+rVV10."}, "relaxed_poses_above_the_lowest_in_r²SCAN+rVV10_eV": "0.00, 0.00, 0.01, 0.03, 0.06, 0.07, 0.09. These are the relaxations' own energies, before any search for a lower magnetic state.", "held_by": "no bond or hydrogen bond, going by distances", "shortest_distances_Å": {"its H to the face's Ru": 2.87}, "states": {"the surface alone": {"bonded_neighbours_Å": {"Ru51": "H70 1.87, H66 1.87, H71 1.87, 9 Ru at 2.62 to 2.70", "Ru58": "H77 1.87, H73 1.87, H78 1.87, 9 Ru at 2.62 to 2.70"}, "bader_charges_e": {"Ru51": 0.21, "Ru58": 0.21}, "work_function_eV": 5.07, "d_band_centres_from_the_fermi_level_eV": {"Ru51": -1.93, "Ru58": -1.93}, "dipole_e_Å": 0.05}, "the free molecule": {"bonded_neighbours_Å": {"Hf81": "N96 2.03, N84 2.04, N120 2.05, N108 2.05", "H101": "C95 1.10", "H117": "C109 1.10"}, "bader_charges_e": {"Hf81": 2.41, "H101": -0.03, "H117": -0.03}, "homo_lumo_gap_eV": {"r²SCAN+rVV10": 4.32}}, "the bound molecule": {"bonded_neighbours_Å": {"Ru51": "H70 1.88, H71 1.88, H66 1.89, 9 Ru at 2.62 to 2.70", "Ru58": "H77 1.87, H73 1.87, H78 1.88, 9 Ru at 2.62 to 2.70", "Hf81": "N84 2.04, N120 2.05, N96 2.05, N108 2.06", "H101": "C95 1.10", "H117": "C109 1.10"}, "bader_charges_e": {"Ru51": 0.21, "Ru58": 0.21, "Hf81": 2.4, "H101": -0.02, "H117": -0.01, "sum over the atoms from the gas": 0.12}, "work_function_eV": 4.33, "dipole_e_Å": 0.46}}, "vibrations": {"method": "r²SCAN+rVV10, harmonic, with imaginary wavenumbers written as negative", "moving_atoms": "C12H32HfN4", "zero_point_energy_less_the_reactants_eV": -0.0, "wavenumbers_per_cm": [3097, 3093, 3091, 3089, 3086, 3082, 3081, 3074, 3073, 3068, 3048, 3034, 3029, 3027, 3014, 3008, 3005, 2993, 2991, 2982, 2975, 2967, 2945, 2932, 2924, 2924, 2923, 2916, 2911, 2904, 2892, 2883, 1504, 1500, 1499, 1497, 1495, 1492, 1491, 1488, 1484, 1480, 1478, 1477, 1475, 1472, 1467, 1466, 1463, 1457, 1451, 1446, 1438, 1437, 1432, 1430, 1390, 1382, 1378, 1377, 1368, 1367, 1361, 1354, 1330, 1328, 1328, 1285, 1235, 1227, 1225, 1224, 1176, 1172, 1162, 1149, 1133, 1123, 1121, 1108, 1098, 1097, 1096, 1094, 1079, 1066, 1063, 1063, 1043, 1002, 988, 975, 896, 885, 882, 879, 802, 798, 796, 792, 567, 552, 544, 517, 434, 427, 407, 404, 326, 316, 301, 295, 283, 268, 266, 251, 247, 236, 230, 228, 210, 201, 197, 179, 174, 167, 155, 149, 137, 131, 118, 115, 100, 93, 84, 80, 75, 70, 62, 56, 40, 34, 32, 28, 18, 12, 10]}, "positions_Å": "Ru51 4.04 -3.89 12.34; Ru58 5.39 3.12 12.34; Hf81 3.79 -0.66 16.82; C82 2.75 0.53 20.44; C83 4.05 0.51 19.64; N84 4.22 -0.67 18.82; C85 4.52 -1.86 19.59; H86 1.89 0.46 19.77; H87 2.70 -0.30 21.15; H88 2.67 1.45 21.02; H89 4.91 0.61 20.33; H90 4.08 1.39 18.99; H91 4.71 -2.71 18.93; H92 5.41 -1.71 20.22; H93 3.70 -2.15 20.26; C94 6.36 2.39 17.19; C95 5.64 1.86 15.95; N96 4.37 1.22 16.23; C97 3.30 2.19 16.44; H98 6.59 1.58 17.88; H99 5.76 3.13 17.72; H100 7.30 2.87 16.90; H101 5.48 2.68 15.24; H102 6.30 1.15 15.43; H103 3.58 2.96 17.17; H104 2.40 1.70 16.81; H105 3.03 2.70 15.50; C106 6.99 -1.50 16.41; C107 6.12 -2.74 16.32; N108 4.71 -2.41 16.26; C109 3.92 -3.62 16.09; H110 6.74 -0.90 17.29; H111 6.88 -0.89 15.52; H112 8.05 -1.78 16.49; H113 6.40 -3.32 15.43; H114 6.31 -3.40 17.18; H115 2.86 -3.39 15.98; H116 4.04 -4.31 16.95; H117 4.23 -4.18 15.19; C118 -0.28 0.49 16.76; C119 0.77 -0.31 15.98; N120 1.77 -0.98 16.78; C121 1.22 -2.01 17.64; H122 -0.96 0.99 16.05; H123 0.19 1.26 17.37; H124 -0.88 -0.14 17.41; H125 1.27 0.36 15.28; H126 0.24 -1.05 15.35; H127 0.63 -2.74 17.06; H128 0.56 -1.61 18.42; H129 2.02 -2.56 18.15"}, "reactions": [{"sort": "scission of one of its C–H bonds", "equation": "Hf(NEtMe)₄ → C₁₂H₃₁HfN₄* + H*, by C–H scission", "reacting_bonds": {"where_the_path's_search_began": "at a C bonded to one C, two H and one N, over one Ru atom", "bonds_to_break": ["C83–H89"], "pairs_that_the_search_drew_together": ["H89–Ru52", "C83–Ru52"]}, "outcome": "One saddle was found on the path. The product has a lower form, which a learned potential found and DFT relaxed, and the way to it wasn't calculated. The reaction energy is that form's.", "doubts": ["Some of these results are doubtful; see the notes after them."], "values": [{"quantity": "barrier, from the bound molecule to the highest saddle", "eV": {"r²SCAN+rVV10": 1.08, "rev-vdW-DF2": 1.1, "RPBE": 1.25}}, {"quantity": "energy of the highest saddle, from the reactants apart", "eV": {"r²SCAN+rVV10": -0.17, "optB88-vdW": -0.21, "rev-vdW-DF2": 0.04, "RPBE": 2.15}, "agreement": "The slab's 3 methods with dispersion disagree on the sign, and span 0.25 eV, or 147% of r²SCAN+rVV10's value. RPBE, without dispersion, has the opposite sign to r²SCAN+rVV10."}, {"quantity": "reaction energy with all the products on the surface, from the reactants apart", "eV": {"r²SCAN+rVV10": -0.79, "optB88-vdW": -0.86, "rev-vdW-DF2": -0.54, "RPBE": 1.75}, "agreement": "The slab's 3 methods with dispersion agree on the sign, and span 0.32 eV, or 41% of r²SCAN+rVV10's value. RPBE, without dispersion, has the opposite sign to r²SCAN+rVV10."}], "states": [{"state": "the path's start", "is": "a minimum", "energy_eV": -1.23, "lengths_Å": {"C83–H89": 1.11, "H89–Ru52": 2.91, "C83–Ru52": 3.94}, "bonded_neighbours_Å": {"Ru52": "H67 1.87, H71 1.87, H72 1.88, 9 Ru at 2.62 to 2.70", "C83": "H90 1.11, H89 1.11, N84 1.45, C82 1.51", "H89": "C83 1.11"}, "bader_charges_e": {"Ru52": 0.21, "C83": 0.41, "H89": -0.02, "sum over the atoms from the gas": 0.09}, "work_function_eV": 4.33, "dipole_e_Å": 0.46}, {"state": "the saddle", "is": "a saddle", "energy_eV": -0.17, "lengths_Å": {"C83–H89": 2.65, "H89–Ru52": 1.62, "C83–Ru52": 3.5}, "imaginary_wavenumber_per_cm": 493, "bonded_neighbours_Å": {"Ru52": "H89 1.62, H67 1.80, H71 1.82, H72 1.83, 9 Ru at 2.67 to 2.76", "C83": "H90 1.09, N84 1.29, C82 1.48", "H89": "Ru52 1.62"}, "bader_charges_e": {"Ru52": 0.19, "C83": 0.69, "H89": -0.12, "sum over the atoms from the gas": 0.57}, "work_function_eV": 2.45, "dipole_e_Å": 1.51, "other_bonds_since_the_reactants": "Ru63–H67 parted"}, {"state": "the path's end", "is": "a minimum", "energy_eV": -0.26, "lengths_Å": {"C83–H89": 3.2, "H89–Ru52": 1.79, "C83–Ru52": 3.56}, "bonded_neighbours_Å": {"Ru52": "H89 1.79, H72 1.84, H71 1.91, H67 1.91, 9 Ru at 2.65 to 2.75", "C83": "H90 1.09, N84 1.29, C82 1.48", "H89": "Ru52 1.79, Ru63 1.83, Ru51 1.84"}, "bader_charges_e": {"Ru52": 0.2, "C83": 0.69, "H89": -0.15, "sum over the atoms from the gas": 0.54}, "work_function_eV": 2.44, "dipole_e_Å": 1.51, "other_bonds_since_the_reactants": "Ru51–H89 and Ru63–H89 formed"}, {"state": "the settled product", "bonded_neighbours_Å": {"Ru52": "H89 1.84, H72 1.85, H71 1.86, 9 Ru at 2.61 to 2.73", "C83": "H90 1.09, N84 1.28, C82 1.48", "H89": "Ru64 1.83, Ru52 1.84, Ru63 1.85"}, "bader_charges_e": {"Ru52": 0.18, "C83": 0.73, "H89": -0.23}, "work_function_eV": 3.14, "dipole_e_Å": 1.12}], "vibrations_at_its_top": {"method": "r²SCAN+rVV10, harmonic, with imaginary wavenumbers written as negative", "moving_atoms": "C12H33HfN4", "zero_point_energy_less_the_reactants_eV": -0.12, "wavenumbers_per_cm": [3117, 3110, 3105, 3103, 3101, 3091, 3089, 3087, 3082, 3073, 3067, 3035, 3031, 3025, 3018, 3016, 3015, 3007, 2997, 2994, 2989, 2984, 2980, 2959, 2943, 2940, 2935, 2931, 2923, 2904, 2896, 1827, 1618, 1513, 1508, 1507, 1500, 1500, 1489, 1489, 1487, 1487, 1483, 1479, 1476, 1474, 1468, 1464, 1457, 1451, 1446, 1441, 1439, 1437, 1427, 1419, 1404, 1400, 1399, 1388, 1379, 1377, 1372, 1369, 1363, 1330, 1300, 1295, 1250, 1241, 1236, 1202, 1177, 1162, 1151, 1133, 1128, 1126, 1121, 1115, 1112, 1098, 1092, 1083, 1080, 1066, 1056, 1051, 1033, 1021, 969, 903, 894, 892, 892, 885, 850, 810, 799, 795, 587, 577, 567, 526, 517, 443, 409, 402, 396, 357, 350, 332, 331, 321, 302, 295, 283, 279, 272, 260, 249, 242, 238, 227, 220, 206, 203, 178, 162, 151, 150, 143, 136, 119, 118, 117, 110, 97, 95, 77, 67, 56, 51, 42, 35, 32, 21, 11, 6, -473]}, "positions_Å": {"the saddle": "Ru52 -2.73 7.75 12.48; Hf81 -4.97 7.54 17.29; C82 -1.67 6.60 16.23; C83 -2.09 7.98 15.92; N84 -3.20 8.52 16.32; C85 -3.37 9.95 16.02; H86 -0.81 6.66 16.92; H87 -2.45 6.01 16.70; H88 -1.29 6.10 15.33; H89 -2.93 6.74 13.74; H90 -1.37 8.61 15.39; H91 -3.63 10.48 16.94; H92 -2.47 10.38 15.59; H93 -4.18 10.09 15.30; C94 -3.57 3.60 18.32; C95 -4.80 4.50 18.38; N96 -4.80 5.55 17.38; C97 -4.81 5.07 16.00; H98 -2.65 4.17 18.47; H99 -3.50 3.08 17.36; H100 -3.63 2.83 19.11; H101 -5.70 3.88 18.25; H102 -4.87 4.97 19.36; H103 -3.87 4.59 15.69; H104 -4.97 5.91 15.29; H105 -5.63 4.36 15.81; C106 -2.66 7.47 19.57; C107 -3.94 8.04 20.18; N108 -5.01 8.21 19.21; C109 -6.16 8.82 19.85; H110 -2.24 8.16 18.84; H111 -2.85 6.51 19.08; H112 -1.91 7.30 20.35; H113 -4.28 7.38 20.99; H114 -3.71 9.00 20.65; H115 -6.99 8.92 19.15; H116 -5.91 9.82 20.24; H117 -6.51 8.22 20.70; C118 -8.10 6.02 16.31; C119 -8.06 7.53 16.25; N120 -6.77 8.10 16.63; C121 -6.80 9.55 16.52; H122 -9.10 5.66 16.08; H123 -7.81 5.65 17.30; H124 -7.43 5.59 15.56; H125 -8.83 7.96 16.92; H126 -8.32 7.86 15.24; H127 -7.64 9.97 17.11; H128 -6.91 9.89 15.48; H129 -5.89 10.00 16.92", "the settled product": "Ru52 -2.69 7.78 12.34; Ru63 -4.03 5.44 12.33; Ru64 -5.40 7.78 12.61; H67 -5.40 7.77 14.29; Hf81 -5.71 7.79 16.60; C82 -2.51 6.26 16.06; C83 -2.53 7.73 15.90; N84 -3.57 8.45 16.08; C85 -3.41 9.90 15.99; H86 -3.51 5.82 16.09; H87 -1.94 5.79 15.26; H88 -2.00 6.01 17.00; H89 -3.97 6.96 13.39; H90 -1.58 8.22 15.67; H91 -3.72 10.35 16.94; H92 -2.38 10.19 15.76; H93 -4.05 10.29 15.19; C94 -4.78 4.26 18.60; C95 -5.99 5.17 18.36; N96 -5.96 5.85 17.07; C97 -6.28 4.97 15.96; H98 -3.86 4.85 18.63; H99 -4.68 3.51 17.81; H100 -4.88 3.74 19.55; H101 -6.91 4.57 18.43; H102 -6.04 5.93 19.14; H103 -5.51 4.21 15.77; H104 -6.39 5.53 15.03; H105 -7.24 4.45 16.13; C106 -4.10 7.67 20.52; C107 -4.02 8.13 19.07; N108 -5.30 8.50 18.46; C109 -6.02 9.49 19.24; H110 -4.39 8.48 21.19; H111 -3.12 7.32 20.85; H112 -4.81 6.85 20.65; H113 -3.31 8.97 19.00; H114 -3.59 7.31 18.48; H115 -6.93 9.78 18.71; H116 -5.41 10.39 19.41; H117 -6.32 9.10 20.22; C118 -9.15 6.93 16.47; C119 -8.88 8.42 16.35; N120 -7.46 8.73 16.33; C121 -7.24 10.15 16.12; H122 -8.73 6.39 15.62; H123 -10.23 6.75 16.47; H124 -8.72 6.53 17.39; H125 -9.36 8.96 17.18; H126 -9.34 8.80 15.42; H127 -7.68 10.76 16.93; H128 -7.66 10.50 15.17; H129 -6.17 10.39 16.09"}, "notes_on_the_results": {"doubts": ["In the saddle the molecule comes within 2.8 Å of its periodic image, so the values are those of a crowded layer."]}}, {"sort": "scission of its Hf–NEtMe bond", "equation": "Hf(NEtMe)₄ → Hf(NEtMe)₃* + NEtMe*", "reacting_bonds": {"where_the_path's_search_began": "over one Ru atom", "bonds_to_break": ["Hf81–N84"], "pairs_that_the_search_drew_together": ["Hf81–Ru52", "N84–Ru52"]}, "outcome": "One saddle was found on the path. The product has a lower form, which a learned potential found and DFT relaxed, and the way to it wasn't calculated. The reaction energy is that form's.", "doubts": ["Some of these results are doubtful; see the notes after them."], "values": [{"quantity": "barrier, from the bound molecule to the highest saddle", "eV": {"optB88-vdW": 1.34, "rev-vdW-DF2": 1.3, "RPBE": 2.53}}, {"quantity": "energy of the highest saddle, from the reactants apart", "eV": {"optB88-vdW": -0.09, "rev-vdW-DF2": 0.24, "RPBE": 3.43}}, {"quantity": "reaction energy with all the products on the surface, from the reactants apart", "eV": {"r²SCAN+rVV10": -0.75, "rev-vdW-DF2": -0.44, "RPBE": 2.77}}], "states": [{"state": "the saddle", "is": "a saddle", "lengths_Å": {"Hf81–N84": 3.19, "Hf81–Ru52": 4.04, "N84–Ru52": 2.24}, "imaginary_wavenumber_per_cm": 17, "bonded_neighbours_Å": {"Ru52": "H72 1.77, H67 1.78, H71 1.90, N84 2.24, 9 Ru at 2.72 to 2.87", "Hf81": "N96 2.03, N108 2.04, N120 2.05, H71 2.29, Ru51 3.22, Ru56 3.32, Ru55 3.35", "N84": "C85 1.46, C83 1.47, Ru52 2.24"}, "bader_charges_e": {"Ru52": 0.41, "Hf81": 2.35, "N84": -1.0, "sum over the atoms from the gas": 0.42}, "work_function_eV": 3.88, "dipole_e_Å": 0.71, "other_bonds_since_the_reactants": "Ru51–Hf81, Ru55–Hf81, Ru56–Hf81 and H71–Hf81 formed"}, {"state": "the settled product", "bonded_neighbours_Å": {"Ru52": "H72 1.82, H71 1.83, H67 1.88, N84 2.02, 9 Ru at 2.73 to 3.00", "Hf81": "N96 2.02, N120 2.02, N108 2.03, H74 2.26, Ru54 3.09, Ru55 3.35", "N84": "C85 1.44, C83 1.45, Ru52 2.02"}, "bader_charges_e": {"Ru52": 0.5, "Hf81": 2.3, "N84": -0.97}, "moments_muB": {"cell": 0.83, "Ru52": 0.3, "Hf81": 0.0, "N84": 0.27}, "work_function_eV": 3.68, "dipole_e_Å": 0.82}], "notes_on_the_results": {"doubts": ["Another proposed path, which might be lower, came to nothing in DFT. It reacted in another way first.", "In the saddle the molecule comes within 2.4 Å of its periodic image, so the values are those of a crowded layer.", "The single point of the path's start has a force of 0.28 eV/Å, where the run that made its structure had 0.03. That run had no spin, and the single point has moments."]}}], "rates": {"about": "Rates are by transition-state theory, from each named method's energies on r²SCAN+rVV10's structures, with a value for each temperature. The spread is the range of the methods' logarithms. rev-vdW-DF2 and optB88-vdW are close kin, so their agreement shows little. Gases are ideal, with their translation, rigid rotation, symmetry number and spin. Calculated vibrations are r²SCAN+rVV10's harmonic ones, of the whole molecule and of the surface's light atoms that it engages. A small imaginary one counts as real, and any under 50 cm⁻¹ is raised to that. Estimated vibrations come from a rule of ours, which turns a gas's rigid motions into soft vibrations and is fitted to calculated ones, so their prefactors are only typical ones. On 919 calculated states, most of them outside that fit, it misses the free energy's thermal part by 12% on average (about 13-fold in a rate at 280 °C), and by far more with bulky ligands, so it's shifted to match a like calculated state where there is one. Every site is taken to cover 0.2 nm², to match the calculated one, to ignore its neighbours and to trap each molecule that strikes it while it's empty. Desorption follows from that by detailed balance. “At once” marks a constant over kT/h, about 10¹³ s⁻¹, where this theory fails and no spread is given. A reaction's rate is how fast an unreacted site is converted for good, if that were its only reaction. A product can fall back until its by-product leaves, or until a further step uses it up, which is assumed to take a second. Only the time that a site spends unreacted is counted, so a rate can exceed that step's. An H atom that splits off an arriving molecule on a metal is assumed not to return. The rate includes the wait for a molecule, so it can't exceed the collisions, and methods that all reach that limit may still differ on the barrier. Tunnelling, other conformers and a weakly bound molecule's free gliding are left out, so the spread isn't the whole error. These are single steps on an ideal face, and not rates of growth.", "celsius": [150, 250, 350, 450], "gas_pressure_Pa": 10, "log10_collisions_with_a_site_per_second": [4.1, 4.1, 4.0, 4.0], "the_whole_molecule": {"vibrations": "calculated", "entropy_of_adsorption_J_per_mol_K_at_250_C_and_1_bar": -220, "desorption": {"log10_prefactor_per_second_at_250_C": 19.3, "log10_rate_constant_per_second": {"r²SCAN+rVV10": [5.4, 8.1, 9.9, 11.2], "rev-vdW-DF2": [7.7, 9.9, 11.4, 12.5], "optB88-vdW": [3.4, 6.5, 8.5, 10.0], "spread": [4.3, 3.4, 2.9, 2.5]}}, "log10_share_of_sites_taken_if_it_did_not_react": {"r²SCAN+rVV10": [-1.4, -4.1, -5.9, -7.2], "rev-vdW-DF2": [-3.6, -5.9, -7.4, -8.5], "optB88-vdW": [-0.1, -2.4, -4.5, -6.0], "spread": [3.5, 3.5, 2.9, 2.5]}}, "reactions": [{"equation": "Hf(NEtMe)₄ → C₁₂H₃₁HfN₄* + H*, by C–H scission", "note": "By r²SCAN+rVV10 at 150 °C its H could return within a second, so its rate holds only if that H is carried off.", "vibrations": "calculated", "over_its_transition_state_from_the_bound_molecule": {"log10_prefactor_per_second_at_250_C": 12.4, "log10_rate_constant_per_second": {"r²SCAN+rVV10": [2.8, 4.4], "rev-vdW-DF2": [0.3, 2.6, 4.2, 5.3], "optB88-vdW": [-1.0, 1.6, 3.3, 4.6]}}, "log10_reverse_rate_constant_per_second": {"r²SCAN+rVV10": [6.1, 7.5, 8.4, 9.1], "rev-vdW-DF2": [6.5, 7.8, 8.7, 9.4], "optB88-vdW": [5.8, 7.2, 8.2, 8.9], "spread": [0.7, 0.5, 0.5]}, "log10_chance_that_a_colliding_molecule_reacts_before_it_leaves": {"r²SCAN+rVV10": [-4.8, -5.3, -5.7], "rev-vdW-DF2": [-7.3, -7.3, -7.2, -7.1], "optB88-vdW": [-4.4, -4.9, -5.2, -5.4]}, "log10_rate_per_site_per_second_if_it_were_the_only_reaction": {"r²SCAN+rVV10": [-1.2, -1.5, -1.7], "rev-vdW-DF2": [-3.2, -3.2, -3.2, -3.1], "optB88-vdW": [-1.0, -1.2, -1.4]}}, {"equation": "Hf(NEtMe)₄ → Hf(NEtMe)₃* + NEtMe*", "note": "By r²SCAN+rVV10 at 150 °C its product mostly falls back, so its rate rests on the assumed further step, and would be higher if that is quicker, as when its parts move apart on the metal or one of them desorbs.", "vibrations": "calculated and estimated", "over_its_transition_state_from_the_bound_molecule": {"log10_prefactor_per_second_at_250_C": 9.2, "log10_rate_constant_per_second": {"rev-vdW-DF2": [-6.7, -3.6, -1.6, -0.1], "optB88-vdW": [-7.1, -3.9, -1.8, -0.3]}}, "log10_rate_per_site_per_second_if_it_were_the_only_reaction": {"r²SCAN+rVV10": [-7.9, -9.5, -10.6, -11.4], "rev-vdW-DF2": [-11.5, -12.5, -13.1, -13.5], "optB88-vdW": [-8.1, -9.0, -10.2, -11.0], "spread": [3.6, 3.5, 2.9, 2.5]}}]}, "notes_on_the_results": {"doubts": ["The bound molecule comes within 2.6 Å of its periodic image, so its energy includes that contact."]}, "run_times": ["placing of the adsorbate's starts, by geometry alone: 12 s on 4 vCPUs (AMD EPYC).", "relaxations with a learned potential, and not DFT, 2 runs (129 atoms): 2 to 73 s each on one shared H100.", "anneals by molecular dynamics, and relaxations with a learned potential, and not DFT, 3 runs (129 atoms): 52 to 72 s each on one shared H100.", "search for poses with the learned potential PET-MAD-S 1.6.0 and D3 (129 atoms): 2,528 s on 16 vCPUs (AMD EPYC).", "r²SCAN+rVV10 relaxation, with the learned potential PET-MAD choosing the steps, 12 runs (80 to 129 atoms): 120 to 948 s each on 16 vCPUs (AMD EPYC, Intel Xeon).", "r²SCAN+rVV10 single point, with a search for lower electronic states, 12 runs (80 to 129 atoms): 572 to 4,642 s each on 16 vCPUs (AMD EPYC, Intel Xeon).", "r²SCAN+rVV10 relaxation of a molecule in the DFT code, with the learned potential PET-MAD choosing the steps (49 atoms): 45 s on 16 vCPUs (AMD EPYC).", "r²SCAN+rVV10 single point of a molecule in the DFT code, with a search for lower electronic states (49 atoms): 56 s on 16 vCPUs (AMD EPYC).", "search for the step's paths with the learned potential PET-MAD and D3(BJ), 2 runs (129 atoms): 7,493 to 8,341 s each on 16 vCPUs (AMD EPYC).", "r²SCAN+rVV10 search for saddles and their ends in the DFT code, with the learned potential PET-MAD choosing the steps, 2 runs (129 atoms): 2,679 to 17,893 s each on 32 vCPUs (AMD EPYC).", "r²SCAN+rVV10 relaxation, with the learned potential PET-MAD choosing the steps (129 atoms): 1,199 s on 32 vCPUs (Intel Xeon).", "r²SCAN+rVV10 single point, with a search for lower electronic states (129 atoms): 989 s on 32 vCPUs (Intel Xeon).", "rev-vdW-DF2 single point, with a search for lower electronic states (129 atoms): 406 s on 32 vCPUs (Intel Xeon).", "optB88-vdW single point, with a search for lower electronic states (129 atoms): 406 s on 32 vCPUs (Intel Xeon).", "RPBE single point, with a search for lower electronic states (129 atoms): 228 s on 32 vCPUs (AMD EPYC).", "rev-vdW-DF2 single point of a molecule in the DFT code, with a search for lower electronic states (49 atoms): 45 s on 16 vCPUs (AMD EPYC).", "optB88-vdW single point of a molecule in the DFT code, with a search for lower electronic states (49 atoms): 45 s on 16 vCPUs (AMD EPYC).", "RPBE single point of a molecule in the DFT code, with a search for lower electronic states (49 atoms): 30 s on 16 vCPUs (AMD EPYC).", "rev-vdW-DF2 single point, with a search for lower electronic states, 3 runs (80 to 129 atoms): 302 to 510 s each on 16 vCPUs (AMD EPYC).", "optB88-vdW single point, with a search for lower electronic states, 3 runs (80 to 129 atoms): 307 to 1,156 s each on 16 vCPUs (AMD EPYC, Intel Xeon).", "RPBE single point, with a search for lower electronic states, 3 runs (80 to 129 atoms): 247 to 1,463 s each on 16 vCPUs (AMD EPYC, Intel Xeon).", "rev-vdW-DF2 single points on 3 structures in the DFT code, with a search for lower electronic states (129 atoms): 1,693 s on 32 vCPUs (AMD EPYC).", "optB88-vdW single points on 3 structures in the DFT code, with a search for lower electronic states (129 atoms): 633 s on 32 vCPUs (AMD EPYC).", "RPBE single points on 3 structures in the DFT code, with a search for lower electronic states (129 atoms): 1,746 s on 32 vCPUs (Intel Xeon).", "rev-vdW-DF2 single points on 3 structures in the DFT code, with a search for lower electronic states (129 atoms): 4,969 s on 16 vCPUs (Intel Xeon).", "optB88-vdW single points on 3 structures in the DFT code, with a search for lower electronic states (129 atoms): 1,396 s on 16 vCPUs (AMD EPYC).", "RPBE single points on 3 structures in the DFT code, with a search for lower electronic states (129 atoms): 1,291 s on 16 vCPUs (AMD EPYC).", "r²SCAN+rVV10 force constants by finite differences in the DFT code, 20 runs (49 to 129 atoms): 280 to 18,006 s each on 16 vCPUs (AMD EPYC, Intel Xeon)."]}